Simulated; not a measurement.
{"formula": "BaBPO5", "space_group": "P3_221", "property": "point defect", "of": {"defect": "Sm on Ba's site"}, "method": {"name": "r²SCAN supercell at one k-point, searched from several starting structures in PBEsol, corrected for its size, and set against HSE06's band edges, with the 4f electrons of Sm held in the core, as many as Sm³⁺ has", "program": "VASP 6.6.1, with our DFT code for the band edges and the permittivity, and pydefect 0.10.1 for the correction", "known_error": "This sort of defect wasn't checked systematically, but donors' levels deeper than 0.1 eV were 0.4 eV from measured ones on average, and anion vacancies' 0.6 eV; any level at which the 4f shell of Sm gains or loses an electron is missing, and so is any charge that needs one; formation energies were 0.5 eV off for Schottky and Frenkel pairs, nearly all in halides, and a like calculation of neutral oxygen vacancies was 0.8 eV off."}, "notes": ["This Sm has its usual valence at a charge of +1, so at −1 and −2 the last electrons may be trapped on the host's atoms beside it. Only the nearest neighbours are listed, so longer bonds may be left out.", "The remaining notes are on the crystal's structure and ground state.", "The gap in r²SCAN is typically 20 to 30% too narrow, by our tests."], "caution": "Some of these results are doubtful; see the notes after them.", "values": {"stable_charges": null, "transition_levels": null, "formation_energy_with_fermi_level_at_valence_band_top_eV": null, "formation_energy_with_fermi_level_in_mid_gap_eV": null}, "structure": {"cell": {"a": 7.136, "c": 6.996}, "sites": [["Ba", "3a", 0.3939, 0, "2/3"], ["B", "3a", 0.9069, 0, "2/3"], ["P", "3b", 0.3891, 0, "1/6"], ["O", "3b", 0.9596, 0, "1/6"], ["O", "6c", 0.1391, 0.3216, 0.9633], ["O", "6c", 0.1433, 0.5702, 0.7006]], "relaxed_in": "r²SCAN", "starting_structure": "a measured one from the Crystallography Open Database"}, "ground_state": {"method": "r²SCAN", "program": "our DFT code", "energy_above_hull_meV_per_atom": 0, "magnetic_order": "none"}, "notes_on_the_results": {"notes": ["Charges from +1 to −3 were calculated, in a supercell of 72 atoms whose images lie 10.0 Å apart. There, at one mean-value k-point, away from Γ, VASP relaxed 20 defect structures with PBEsol, and then, with r²SCAN, the best at each charge that the defect held. A relaxation stops, often at its first step in the second functional, once it is predicted to gain under 4 meV more in the first or 8 meV in the second, and that gain is counted. One that runs out of steps may have up to 50 meV left. The size correction (after Kumagai and Oba) uses a static permittivity of 7.8.", "The band edges are HSE06's, by our DFT code, 7.5 eV apart. Aligned by the mean electrostatic potential, HSE06's valence-band top lies 0.85 eV below r²SCAN's, and its conduction-band bottom 0.31 eV above r²SCAN's, whose gap is 6.37 eV with the supercell's settings. Unless it is said below, a deep level stays put while those edges move, so its depth changes by that edge's shift.", "The defect's levels aren't settled, since at a charge of −3 the whole cell rearranged. Started from the same rearrangement, the perfect supercell gains nothing that matters in PBEsol, so the rearrangement is the defect's own, and reaches too far for this cell.", "The study goes on without counting those runs of the defect, so none of the numbers below is settled. That leaves no calculated state at a charge of −3, though one there may be stable. It may lie far lower, so any formation energy below may be far too high, and any charge beyond those that were calculated is a guess. As the Fermi level rises through the gap, the defect's charge goes from +1 to −1, then −2. (+1/−1) lies 4.99 eV above the valence-band top and 2.54 eV below the conduction-band bottom. It takes more than one electron at once (negative U), and there the charge 0 lies 0.86 eV higher. (−1/−2) lies 7.03 eV above the valence-band top and 0.50 eV below the conduction-band bottom. A missing state could only deepen the donor level.", "At a charge of +1, it has 9 O at 2.48 to 3.09 Å, where Ba had 10 O at 2.68 to 2.92 Å (of which 1 O is now 3.20 Å away). At a charge of −1, it has 8 O at 2.11 to 3.01 Å, where Ba had 10 O at 2.68 to 2.92 Å (of which 2 O are now 3.16 to 3.68 Å away), and 2 O atoms have moved 0.9 to 1.1 Å off their sites. At a charge of −2, with one unpaired electron and 71% of the atoms' spin on one Sm, it has 7 O at 2.16 to 2.76 Å, where Ba had 10 O at 2.68 to 2.92 Å (of which 3 O are now 3.26 to 3.88 Å away), and lies 0.4 Å off the site, and 3 O atoms have moved 0.8 to 1.1 Å off their sites.", "Formation energy, not settled: 1.54 eV with the Fermi level in mid-gap (−2.22 eV at the valence-band top and −0.28 eV at the conduction-band bottom), under the conditions of growth that favour the defect most, with chemical potentials, counted from the elements at 0 K, of −5.60 eV for Sm and −4.56 eV for Ba, in equilibrium with elemental P, solid BaB₈O₁₃, solid Ba₂B₁₀O₁₇ from the Materials Project and solid SmPO₄ from the Materials Project. Where the energy is below zero, the defect would form until it had moved the Fermi level.", "At a charge of −2 the defect can capture a hole from the valence-band top, which frees 7.03 eV. Its luminescence isn't settled, since its levels aren't, so these numbers are only for information. The atoms then move, by 4.4 amu^½ Å in mass-weighted distance, and give 1.17 eV to phonons, so the emission peaks at 5.87 eV. Of that relaxation, 0.43 eV is the correction for the cell's size, mostly for the ions' polarisation beyond it. The motion and its forces are only those within the cell. By the forces that set off that motion, the phonons' mean energy is 61 meV, and so the Huang–Rhys factor is 19. That makes the band 0.63 eV wide at half its height in the cold, and 0.69 eV at 300 K. The two states' parabolas cross 7.4 eV up, which is the classical barrier to capture without light. Any error in HSE06's gap passes into these energies.", "At a charge of −3 at least one starting structure didn't settle, or rearranged the whole cell, and is left out. The 4f electrons of Sm are held in the core, so any band edge, level or trapping that they would bring is left out.", "These further numbers aren't settled. A state at a charge of −3 isn't counted, since the whole cell rearranged. If it is counted, then by r²SCAN's own states, at +1, 0, −1, −2 and −3, (−1/−3) lies 1.83 eV below the conduction-band bottom."]}, "run_times": {"this_property": ["Our DFT code, r²SCAN single point (24 atoms, 48 k-points): 18 s on 4 vCPUs (Intel Xeon Platinum 8375C).", "Our DFT code, HSE06 single point (24 atoms, 18 k-points): 37 s on 16 vCPUs (AMD EPYC).", "Our DFT code, r²SCAN single point with band energies (24 atoms, 80 k-points, bands at 4 k-points): 21 s on 4 vCPUs (Intel Xeon 6975P-C).", "Our DFT code, r²SCAN DFPT Γ-point phonons, permittivity and Born charges with their ground state (24 atoms, 48 k-points, further k-points of its own for the field's response): 55 s on 16 vCPUs (AMD EPYC).", "pydefect, finite-size charge corrections, 26 runs: 2 to 4 s each on 4 vCPUs (AMD EPYC), summing to 77 s.", "Its runs, timed or not, include those on the perfect crystal, and any on an element, but not those behind its hull of competing phases."]}}